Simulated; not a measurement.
{"formula": "TiSnSe4", "space_group": "P2/m", "property": "plasma frequency and Fermi velocity", "method": {"name": "r²SCAN+rVV10", "program": "Our DFT code and BoltzTraP2 26.3.1", "known_error": "In our tests on 28 metals, its plasma frequencies missed the measured ones by 13% in the median and were mostly too high, most of all in the magnets Fe and FeSn, at 1.7 and 2.6 times the measured."}, "notes": ["BoltzTraP2 interpolated the bands from 1022 irreducible k-points. The sums over the Fermi surface are at 300 K, without spin–orbit coupling. The plasma frequency is Drude's, unscreened. All electrons are taken to have one mean free path λ, which isn't calculated. Correlations that make electrons heavier are left out."], "values": {"plasma_frequency_eV": 1.89, "rms_fermi_velocity_1e5_m_per_s": 3.5, "resistivity_times_mean_free_path_1e-16_ohm_m2": 52.7, "lowest_plasma_frequency_eV": 1.34, "highest_plasma_frequency_eV": 2.13, "resistivity_times_mean_free_path_along_best_axis_1e-16_ohm_m2": 38.3, "resistivity_times_mean_free_path_along_worst_axis_1e-16_ohm_m2": 89.7}, "structure": {"cell": {"a": 6.558, "b": 3.678, "c": 6.522, "beta": 109.86}, "sites": [["Ti", "1a", 0, 0, 0], ["Sn", "1e", 0.5, 0.5, 0], ["Se", "2m", 0.2338, 0, 0.7486], ["Se", "2n", 0.2348, 0.5, 0.2457]], "relaxed_in": "r²SCAN+rVV10", "starting_structure": "a calculated one from the Alexandria database"}, "ground_state": {"method": "r²SCAN+rVV10", "program": "our DFT code", "energy_above_hull_meV_per_atom": 69, "magnetic_order": "none"}, "repeats": [{"of": "a sum over the Fermi surface", "report": ["Fermi surface at 300 K, on the structure that our DFT code relaxed, by BoltzTraP2 on VASP's bands in r²SCAN+rVV10 without spin–orbit coupling.", "The plasma frequency is 2.12 eV along b, 2.11 at 12° from a and 1.34 at 12° from the normal to the ab plane, with a root mean square of 1.90. The root-mean-square velocity is 3.51 × 10⁵ m/s. On its own k-mesh and at 300 K, this sum has 0.28 states per eV and atom at the Fermi level.", "With one mean free path for all electrons, the resistivity times that path is 38.5 × 10⁻¹⁶ Ω m² along b, 50.5 at 3° from [10−1] and 89.4 at 3° from [101], with a harmonic mean of 52.6.", "Each run chooses its own uniform k-mesh, which here has 3,744 points, so part of any difference from another run may be the mesh's."], "run_times": {"this_calculation": ["BoltzTraP2, band interpolation and Boltzmann transport, 3 runs (6 atoms, 4 bands): from 5 s (144 irreducible k-points) to 6 s (1,022 irreducible k-points) on 4 vCPUs (Intel Xeon), summing to 16 s."]}}], "notes_on_the_results": {"notes": ["The plasma frequency is 2.13 eV along b, 2.11 at 12° from a and 1.34 at 12° from the normal to the ab plane, with a root mean square of 1.89. On their own k-mesh, these sums have 0.28 states per eV and atom at the Fermi level.", "The resistivity times λ is 38.3 × 10⁻¹⁶ Ω m² along b, 50.7 at 3° from [10−1] and 89.7 at 2° from [101], with a harmonic mean of 52.7."]}, "run_times": {"this_property": ["Our DFT code, r²SCAN+rVV10 single point with band energies, 5 runs (6 atoms, 288 k-points): from 9 s to 22 s (both of those: bands at 320 k-points) on 16 vCPUs (AMD EPYC), summing to 75 s.", "BoltzTraP2, band interpolation and Boltzmann transport, 3 runs (6 atoms, 4 bands): from 3 s (144 irreducible k-points) to 5 s (1,022 irreducible k-points) on 4 vCPUs (Intel Xeon), summing to 11 s.", "Together these used 21 vCPU-minutes."]}}